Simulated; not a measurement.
{"formula": "Sn3F8", "space_group": "P2_1/c", "property": "shifts of the vibrations at Γ with pressure", "method": {"name": "harmonic modes at Γ, from force constants by displacements in r²SCAN+rVV10, in cells with 2% less and more volume, with the shape and atoms relaxed", "program": "The DFT code, with our own scripts for the modes and their slopes", "known_error": "In our tests on 14 insulators without moments, half of 62 measured slopes, all under 10 cm⁻¹ per GPa, were met within 0.4, and nine in ten within 1.1."}, "notes": ["A Grüneisen parameter is −d ln ν/d ln V, and a slope is that times the frequency over the bulk modulus, both at zero pressure and 0 K.", "Under 50 cm⁻¹ neither a Grüneisen parameter nor a slope counts as a value, since a small error in the forces can change them much.", "In our tests, two codes' Grüneisen parameters differed by up to 0.15 for lines above 170 cm⁻¹, and mostly by up to 0.4 for those from 90 to 150, and none under 90 was compared. For a line near 90 cm⁻¹ that pressure softens fast, they were −5.9 and −4.4.", "Polar modes are taken at their transverse frequencies.", "The cell's angles change too, so the axes' changes needn't add up to the volume's.", "The values leave out spin–orbit coupling.", "The remaining notes are on the crystal's structure and ground state.", "The gap of a halide in r²SCAN+rVV10 is typically 25 to 35% too narrow, by our tests."], "values": {"highest_mode_slope_cm-1_per_GPa": 4.5, "highest_mode_gruneisen_parameter": 0.22, "least_gruneisen_parameter_of_modes_from_50_cm-1": -0.22, "modes": [{"frequency_cm-1": 43, "symmetry": "Au", "allowed_in": "infrared", "gruneisen_parameter": null, "slope_cm-1_per_GPa": null, "kinetic_energy_and_motion": "Sn 70%, F 30%"}, {"frequency_cm-1": 47, "symmetry": "Ag", "allowed_in": "Raman", "gruneisen_parameter": null, "slope_cm-1_per_GPa": null, "kinetic_energy_and_motion": "Sn 85%"}, {"frequency_cm-1": 55, "symmetry": "Bu", "allowed_in": "infrared", "gruneisen_parameter": 1.1, "slope_cm-1_per_GPa": 2.1, "kinetic_energy_and_motion": "F 52%, Sn 48%"}, {"frequency_cm-1": 56, "symmetry": "Bg", "allowed_in": "Raman", "gruneisen_parameter": 1.6, "slope_cm-1_per_GPa": 3.0, "kinetic_energy_and_motion": "Sn 72%, F 28%"}, {"frequency_cm-1": 71, "symmetry": "Bg", "allowed_in": "Raman", "gruneisen_parameter": 1.7, "slope_cm-1_per_GPa": 4.1, "kinetic_energy_and_motion": "F 88%"}, {"frequency_cm-1": 83, "symmetry": "Au", "allowed_in": "infrared", "gruneisen_parameter": 1.9, "slope_cm-1_per_GPa": 5.2, "kinetic_energy_and_motion": "Sn 66%, F 34%"}, {"frequency_cm-1": 87, "symmetry": "Bu", "allowed_in": "infrared", "gruneisen_parameter": 1.1, "slope_cm-1_per_GPa": 3.2, "kinetic_energy_and_motion": "Sn 60%, F 40%"}, {"frequency_cm-1": 92, "symmetry": "Ag", "allowed_in": "Raman", "gruneisen_parameter": 1.4, "slope_cm-1_per_GPa": 4.4, "kinetic_energy_and_motion": "F 68%, Sn 32%"}, {"frequency_cm-1": 94, "symmetry": "Au", "allowed_in": "infrared", "gruneisen_parameter": 0.6, "slope_cm-1_per_GPa": 1.9, "kinetic_energy_and_motion": "Sn 56%, F 44%"}, {"frequency_cm-1": 96, "symmetry": "Bg", "allowed_in": "Raman", "gruneisen_parameter": 1.4, "slope_cm-1_per_GPa": 4.5, "kinetic_energy_and_motion": "Sn 66%, F 34%"}, {"frequency_cm-1": 97, "symmetry": "Ag", "allowed_in": "Raman", "gruneisen_parameter": 1.1, "slope_cm-1_per_GPa": 3.9, "kinetic_energy_and_motion": "Sn 62%, F 38%"}, {"frequency_cm-1": 97, "symmetry": "Au", "allowed_in": "infrared", "gruneisen_parameter": 0.9, "slope_cm-1_per_GPa": 3.0, "kinetic_energy_and_motion": "Sn 64%, F 36%"}, {"frequency_cm-1": 101, "symmetry": "Bu", "allowed_in": "infrared", "gruneisen_parameter": 1.5, "slope_cm-1_per_GPa": 5.2, "kinetic_energy_and_motion": "Sn 63%, F 37%"}, {"frequency_cm-1": 108, "symmetry": "Ag", "allowed_in": "Raman", "gruneisen_parameter": 0.8, "slope_cm-1_per_GPa": 3.0, "kinetic_energy_and_motion": "F 65%, Sn 35%"}, {"frequency_cm-1": 120, "symmetry": "Bg", "allowed_in": "Raman", "gruneisen_parameter": 0.8, "slope_cm-1_per_GPa": 3.2, "kinetic_energy_and_motion": "Sn 79%, F 21%"}, {"frequency_cm-1": 123, "symmetry": "Au", "allowed_in": "infrared", "gruneisen_parameter": 0.1, "slope_cm-1_per_GPa": 0.5, "kinetic_energy_and_motion": "F 59%, Sn 41%"}, {"frequency_cm-1": 123, "symmetry": "Bu", "allowed_in": "infrared", "gruneisen_parameter": 0.5, "slope_cm-1_per_GPa": 2.1, "kinetic_energy_and_motion": "Sn 70%, F 30%"}, {"frequency_cm-1": 127, "symmetry": "Bg", "allowed_in": "Raman", "gruneisen_parameter": 1.6, "slope_cm-1_per_GPa": 7.1, "kinetic_energy_and_motion": "F 91%"}, {"frequency_cm-1": 135, "symmetry": "Ag", "allowed_in": "Raman", "gruneisen_parameter": 2.0, "slope_cm-1_per_GPa": 9.3, "kinetic_energy_and_motion": "F 97%"}, {"frequency_cm-1": 142, "symmetry": "Bu", "allowed_in": "infrared", "gruneisen_parameter": 0.4, "slope_cm-1_per_GPa": 1.8, "kinetic_energy_and_motion": "F 82%, Sn 18%"}, {"frequency_cm-1": 146, "symmetry": "Ag", "allowed_in": "Raman", "gruneisen_parameter": 1.5, "slope_cm-1_per_GPa": 7.5, "kinetic_energy_and_motion": "F 83%, Sn 17%"}, {"frequency_cm-1": 147, "symmetry": "Au", "allowed_in": "infrared", "gruneisen_parameter": 0.2, "slope_cm-1_per_GPa": 1.1, "kinetic_energy_and_motion": "F 78%, Sn 22%"}, {"frequency_cm-1": 156, "symmetry": "Bu", "allowed_in": "infrared", "gruneisen_parameter": 0.6, "slope_cm-1_per_GPa": 3.1, "kinetic_energy_and_motion": "F 77%, Sn 23%"}, {"frequency_cm-1": 160, "symmetry": "Bg", "allowed_in": "Raman", "gruneisen_parameter": 0.9, "slope_cm-1_per_GPa": 5.2, "kinetic_energy_and_motion": "F 88%"}, {"frequency_cm-1": 161, "symmetry": "Au", "allowed_in": "infrared", "gruneisen_parameter": 1.0, "slope_cm-1_per_GPa": 5.7, "kinetic_energy_and_motion": "F 97%"}, {"frequency_cm-1": 166, "symmetry": "Ag", "allowed_in": "Raman", "gruneisen_parameter": 0.2, "slope_cm-1_per_GPa": 1.4, "kinetic_energy_and_motion": "F 95%"}, {"frequency_cm-1": 175, "symmetry": "Bu", "allowed_in": "infrared", "gruneisen_parameter": 0.68, "slope_cm-1_per_GPa": 4.1, "kinetic_energy_and_motion": "F 90%"}, {"frequency_cm-1": 180, "symmetry": "Au", "allowed_in": "infrared", "gruneisen_parameter": 0.86, "slope_cm-1_per_GPa": 5.3, "kinetic_energy_and_motion": "F 95%"}, {"frequency_cm-1": 201, "symmetry": "Au", "allowed_in": "infrared", "gruneisen_parameter": 0.43, "slope_cm-1_per_GPa": 3.0, "kinetic_energy_and_motion": "F 79%, Sn 21%"}, {"frequency_cm-1": 203, "symmetry": "Bu", "allowed_in": "infrared", "gruneisen_parameter": 0.26, "slope_cm-1_per_GPa": 1.8, "kinetic_energy_and_motion": "F 87%"}, {"frequency_cm-1": 206, "symmetry": "Bg", "allowed_in": "Raman", "gruneisen_parameter": 0.3, "slope_cm-1_per_GPa": 2.1, "kinetic_energy_and_motion": "F 81%, Sn 19%"}, {"frequency_cm-1": 215, "symmetry": "Bg", "allowed_in": "Raman", "gruneisen_parameter": 0.2, "slope_cm-1_per_GPa": 1.5, "kinetic_energy_and_motion": "F 89%"}, {"frequency_cm-1": 216, "symmetry": "Ag", "allowed_in": "Raman", "gruneisen_parameter": 0.15, "slope_cm-1_per_GPa": 1.1, "kinetic_energy_and_motion": "F 59%, Sn 41%"}, {"frequency_cm-1": 219, "symmetry": "Au", "allowed_in": "infrared", "gruneisen_parameter": 0.05, "slope_cm-1_per_GPa": 0.4, "kinetic_energy_and_motion": "F 70%, Sn 30%"}, {"frequency_cm-1": 220, "symmetry": "Ag", "allowed_in": "Raman", "gruneisen_parameter": 0.14, "slope_cm-1_per_GPa": 1.1, "kinetic_energy_and_motion": "F 90%"}, {"frequency_cm-1": 229, "symmetry": "Bu", "allowed_in": "infrared", "gruneisen_parameter": -0.22, "slope_cm-1_per_GPa": -1.7, "kinetic_energy_and_motion": "F 72%, Sn 28%"}, {"frequency_cm-1": 235, "symmetry": "Au", "allowed_in": "infrared", "gruneisen_parameter": -0.16, "slope_cm-1_per_GPa": -1.3, "kinetic_energy_and_motion": "F 72%, Sn 28%"}, {"frequency_cm-1": 249, "symmetry": "Au", "allowed_in": "infrared", "gruneisen_parameter": 0.0, "slope_cm-1_per_GPa": 0.0, "kinetic_energy_and_motion": "F 55%, Sn 45%"}, {"frequency_cm-1": 251, "symmetry": "Bu", "allowed_in": "infrared", "gruneisen_parameter": -0.03, "slope_cm-1_per_GPa": -0.2, "kinetic_energy_and_motion": "F 62%, Sn 38%"}, {"frequency_cm-1": 252, "symmetry": "Ag", "allowed_in": "Raman", "gruneisen_parameter": 0.53, "slope_cm-1_per_GPa": 4.6, "kinetic_energy_and_motion": "F 97%"}, {"frequency_cm-1": 262, "symmetry": "Bu", "allowed_in": "infrared", "gruneisen_parameter": 0.3, "slope_cm-1_per_GPa": 2.7, "kinetic_energy_and_motion": "F 85%"}, {"frequency_cm-1": 268, "symmetry": "Bg", "allowed_in": "Raman", "gruneisen_parameter": 0.5, "slope_cm-1_per_GPa": 4.6, "kinetic_energy_and_motion": "F 99%"}, {"frequency_cm-1": 271, "symmetry": "Bg", "allowed_in": "Raman", "gruneisen_parameter": 0.59, "slope_cm-1_per_GPa": 5.5, "kinetic_energy_and_motion": "F 93%"}, {"frequency_cm-1": 275, "symmetry": "Bu", "allowed_in": "infrared", "gruneisen_parameter": 0.49, "slope_cm-1_per_GPa": 4.7, "kinetic_energy_and_motion": "F 92%"}, {"frequency_cm-1": 286, "symmetry": "Au", "allowed_in": "infrared", "gruneisen_parameter": 0.22, "slope_cm-1_per_GPa": 2.1, "kinetic_energy_and_motion": "F 88%"}, {"frequency_cm-1": 288, "symmetry": "Bg", "allowed_in": "Raman", "gruneisen_parameter": 0.51, "slope_cm-1_per_GPa": 5.0, "kinetic_energy_and_motion": "F 97%"}, {"frequency_cm-1": 289, "symmetry": "Ag", "allowed_in": "Raman", "gruneisen_parameter": 0.51, "slope_cm-1_per_GPa": 5.1, "kinetic_energy_and_motion": "F 98%"}, {"frequency_cm-1": 358, "symmetry": "Ag", "allowed_in": "Raman", "gruneisen_parameter": 0.5, "slope_cm-1_per_GPa": 6.1, "kinetic_energy_and_motion": "F 95%; stretches Sn–F"}, {"frequency_cm-1": 360, "symmetry": "Au", "allowed_in": "infrared", "gruneisen_parameter": 0.51, "slope_cm-1_per_GPa": 6.3, "kinetic_energy_and_motion": "F 94%; stretches Sn–F"}, {"frequency_cm-1": 424, "symmetry": "Bg", "allowed_in": "Raman", "gruneisen_parameter": 0.43, "slope_cm-1_per_GPa": 6.2, "kinetic_energy_and_motion": "F 96%; stretches Sn–F"}, {"frequency_cm-1": 425, "symmetry": "Ag", "allowed_in": "Raman", "gruneisen_parameter": 0.37, "slope_cm-1_per_GPa": 5.4, "kinetic_energy_and_motion": "F 100%; stretches Sn–F"}, {"frequency_cm-1": 427, "symmetry": "Bu", "allowed_in": "infrared", "gruneisen_parameter": 0.35, "slope_cm-1_per_GPa": 5.2, "kinetic_energy_and_motion": "F 92%; stretches Sn–F"}, {"frequency_cm-1": 444, "symmetry": "Bg", "allowed_in": "Raman", "gruneisen_parameter": 0.39, "slope_cm-1_per_GPa": 5.9, "kinetic_energy_and_motion": "F 99%; stretches Sn–F"}, {"frequency_cm-1": 445, "symmetry": "Ag", "allowed_in": "Raman", "gruneisen_parameter": 0.33, "slope_cm-1_per_GPa": 5.0, "kinetic_energy_and_motion": "F 100%; stretches Sn–F"}, {"frequency_cm-1": 501, "symmetry": "Au", "allowed_in": "infrared", "gruneisen_parameter": 0.39, "slope_cm-1_per_GPa": 6.7, "kinetic_energy_and_motion": "F 82%, Sn 18%; stretches Sn–F"}, {"frequency_cm-1": 501, "symmetry": "Bg", "allowed_in": "Raman", "gruneisen_parameter": 0.2, "slope_cm-1_per_GPa": 3.5, "kinetic_energy_and_motion": "F 95%; stretches Sn–F"}, {"frequency_cm-1": 515, "symmetry": "Bu", "allowed_in": "infrared", "gruneisen_parameter": 0.46, "slope_cm-1_per_GPa": 8.2, "kinetic_energy_and_motion": "F 83%, Sn 17%; stretches Sn–F"}, {"frequency_cm-1": 526, "symmetry": "Bu", "allowed_in": "infrared", "gruneisen_parameter": 0.2, "slope_cm-1_per_GPa": 3.7, "kinetic_energy_and_motion": "F 80%, Sn 20%; stretches Sn–F"}, {"frequency_cm-1": 539, "symmetry": "Au", "allowed_in": "infrared", "gruneisen_parameter": 0.24, "slope_cm-1_per_GPa": 4.4, "kinetic_energy_and_motion": "F 79%, Sn 21%; stretches Sn–F"}, {"frequency_cm-1": 550, "symmetry": "Bu", "allowed_in": "infrared", "gruneisen_parameter": 0.21, "slope_cm-1_per_GPa": 3.9, "kinetic_energy_and_motion": "F 81%, Sn 19%; stretches Sn–F"}, {"frequency_cm-1": 564, "symmetry": "Bg", "allowed_in": "Raman", "gruneisen_parameter": 0.19, "slope_cm-1_per_GPa": 3.8, "kinetic_energy_and_motion": "F 99%; stretches Sn–F"}, {"frequency_cm-1": 568, "symmetry": "Ag", "allowed_in": "Raman", "gruneisen_parameter": 0.19, "slope_cm-1_per_GPa": 3.7, "kinetic_energy_and_motion": "F 100%; stretches Sn–F"}, {"frequency_cm-1": 581, "symmetry": "Au", "allowed_in": "infrared", "gruneisen_parameter": 0.22, "slope_cm-1_per_GPa": 4.5, "kinetic_energy_and_motion": "F 78%, Sn 22%; stretches Sn–F"}], "bulk_modulus_GPa": 29, "percent_change_of_axes_for_1_percent_of_volume": {"a": 0.64, "b": 0.22, "c": 0.11}}, "structure": {"cell": {"a": 5.044, "b": 5.278, "c": 13.371, "beta": 112.07}, "sites": [["Sn", "2a", 0, 0, 0], ["Sn", "4e", 0.3165, 0.0501, 0.3326], ["F", "4e", 0.086, 0.1115, 0.753], ["F", "4e", 0.1114, 0.1813, 0.4458], ["F", "4e", 0.2696, 0.6917, 0.4551], ["F", "4e", 0.3052, 0.0408, 0.1441]], "relaxed_in": "r²SCAN+rVV10", "starting_structure": "a calculated one from the Materials Project"}, "ground_state": {"method": "r²SCAN+rVV10", "program": "dft", "energy_above_hull_meV_per_atom": 0, "magnetic_order": "none"}, "notes_on_the_results": {"notes": ["A separate calculation of its harmonic spectrum, by frozen waves, found no imaginary mode at its own wavevectors."]}, "run_times": {"this_property": ["r²SCAN+rVV10 relaxation in a fixed cell, 9 runs (22 atoms, 120 k-points): from 12 s (1 step) to 29 s (6 steps) on 16 vCPUs (AMD EPYC), summing to 3.0 min.", "r²SCAN+rVV10 finite-difference Γ-point phonons with their ground state, 2 runs (22 atoms, 32 k-points): 2.0 to 2.2 min each on 16 vCPUs (AMD EPYC).", "r²SCAN+rVV10 finite-difference Γ-point phonons with their ground state (22 atoms, 32 k-points): 2.3 min on 16 vCPUs (AMD EPYC).", "Together these used 2.5 vCPU-hours."]}}